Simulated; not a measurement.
{"formula": "Y4ScIn5", "space_group": "P4/mmm", "property": "optical response and colour of a metal", "method": {"name": "r²SCAN", "program": "dft", "known_error": "In our tests on 21 metals, its reflectance near 633 nm missed the measured one by 4 percentage points in the median, but by 19 to 28 in copper, TiN and AuAl₂, and in an earlier test by 38 in VN."}, "notes": ["The spectrum is that of independent particles, without local fields or spin–orbit coupling. The free electrons' damping isn't calculated, but taken as 0.1 eV. The transitions between bands are smeared by 0.1 eV, and their lifetimes, which would smooth peaks and dips, are left out.", "A reflectance is a flat surface's at normal incidence, and the colour is that of its mirror reflection in daylight. They and ε are means over polarisations. The film is free-standing and has that mean ε, and the sunlight is AM1.5G. The sphere is far smaller than the wavelength, and a value for a range is a mean over photon energy.", "The lowest plasmon is taken as the first energy at which ε₁ rises through zero with an ε₂ under 2, or under 5 if that zero is sharp. The strongest peak of energy loss can lie far higher. Over 8 eV ε₁ often grazes zero, so the plasmon can be many eV wide, and another zero could have counted. Its energy hasn't been tested against measurement."], "caution": "The crystal's structure or ground state is in some doubt; see the notes after the results.", "structure": {"cell": {"a": 3.673, "c": 18.993}, "sites": [["Y", "2g", 0, 0, 0.1906], ["Y", "2g", 0, 0, 0.3966], ["Sc", "1a", 0, 0, 0], ["In", "1d", 0.5, 0.5, 0.5], ["In", "2h", 0.5, 0.5, 0.0876], ["In", "2h", 0.5, 0.5, 0.2932]], "relaxed_in": "r²SCAN", "starting_structure": "a calculated one from the Alexandria database"}, "values": {"unscreened_plasma_energy_of_free_electrons_eV": 3.31, "least_unscreened_plasma_energy_over_polarisations_eV": 2.63, "polarisation_of_plasmon_and_onset": "across c", "lowest_plasmon_eV": 12.52, "interband_onset_eV": null, "reflectance_percent": {"450 nm": 60, "550 nm": 58, "633 nm": 60, "650 nm": 60}, "permittivity_at_633_nm": {"ε1": -3.3, "ε2": 25}, "interband_ε2": {"0.5 eV": 24, "0.75 eV": 32, "1 eV": 38, "1.25 eV": 38, "1.5 eV": 32, "2 eV": 25, "3 eV": 12, "5 eV": 6.6}, "plasmonic_quality_−ε1/ε2_at_633_nm": 0.13, "colour_CIELAB": {"L*": 81, "a*": 1, "b*": -1, "C*": 1}, "sunlight_absorbed_by_an_opaque_piece_percent": 40, "daylight_through_a_10_nm_film_percent": 20, "width_of_hyperbolic_range_eV": 0.0, "absorption_of_a_small_sphere_in_water_um2_per_um3": {"400 to 700 nm": 15, "700 to 1350 nm": 4.1}, "mean_interband_ε2_from_800_to_2500_nm": 34}, "ground_state": {"method": "r²SCAN", "program": "dft", "energy_above_hull_meV_per_atom": 24, "magnetic_order": "none"}, "notes_on_the_results": {"notes": ["The free electrons' plasma energy is 3.31 eV (3.6 across c and 2.6 along c). The plasmon is given for light polarised across c, where the crystal conducts best. That polarisation's ε₁ first rises through zero at 0.54 eV, but with an ε₂ of 22 that is too damped to count as a plasmon. The lowest zero that is sharp, or has little loss, is the plasmon at 12.52 eV.", "Up to 8 eV, the mean ε₂ of the transitions between bands has local peaks of 38 at 1.1 eV and 7.7 at 5.6 eV. For light polarised across c, the ε₂ of the transitions between bands is already over 1 at 0.3 eV, the lowest energy that is looked at, so no onset is given. A clear window, in which it stays under 1 just above the plasmon, is looked for only where the plasmon lies under 5 eV.", "At 633 nm, depending on the polarisation, it reflects 61% across c and 58% along c, a contrast of 2 points by the unrounded values.", "The absorption of a small sphere of it in water has no strong, clear peak between 0.5 and 5 eV, but rises to 74 μm² per μm³ by 5 eV. The sphere's plasmon needs ε₁ near −3.5 and a small ε₂.", "From 1.47 eV to 1.76 eV, ε₁ is negative for one polarisation and positive for another. But to count as hyperbolic it has to be larger in size than ε₂ in both, and no such range is 0.05 eV wide. Within that stretch it comes nearest at 1.52 eV, where ε is 0.64 + 33i across c and −0.53 + 30i along c.", "The remaining notes are on the crystal's structure and ground state.", "Started from a learned potential's guess instead, DFT relaxes the crystal into another form, with space group P4/mmm and 25.51 Å³ per atom, which is 8 meV per atom lower, and which the energy above the hull doesn't count."]}, "run_times": {"this_property": ["r²SCAN single point with independent-particle optics (10 atoms, 288 k-points, 159 bands, k·p interpolation between the k-points): 2.2 min on 4 vCPUs (AMD EPYC)."]}}